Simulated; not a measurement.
{"formula": "NaPbCuO4", "space_group": "Imma", "property": "refractive index and optical absorption", "method": {"name": "r²SCAN by independent particles, moved to HSE06's gap, without excitons, local fields, phonons or spin–orbit coupling", "program": "dft"}, "notes": ["The onsets share the error of HSE06's gap. In our one test on a compound with trivalent Cu, Ag or Au, the mixed-valent AgO, HSE06's gap was a few tenths of an eV narrower than the measured one, though it often overstates other metals' gaps between d levels.", "Coordinates of k are in the reciprocal axes of the conventional cell."], "caution": "Some of these results are doubtful; see the notes after them.", "structure": {"cell": {"a": 5.676, "b": 6.446, "c": 10.373}, "sites": [["Na", "4e", 0, 0.25, 0.6655], ["Pb", "4a", 0, 0, 0], ["Cu", "4c", 0.25, 0.25, 0.25], ["O", "8h", 0, 0.0645, 0.2264], ["O", "8i", 0.2426, 0.25, 0.9893]], "relaxed_in": "r²SCAN", "starting_structure": "a calculated one from the Alexandria database"}, "values": {"refractive_index_at_long_wavelengths": 2.26, "electronic_permittivity": 5.09, "refractive_index_at_589_nm": 2.64, "refractive_index_at_589_nm_by_polarisation": {"along a": 2.9, "along b": 2.67, "along c": 2.32}, "birefringence_at_long_wavelengths": 0.547, "birefringence_at_589_nm": 0.578, "abbe_number": null, "onset_of_direct_absorption_at_1_per_μm_eV": 2.07, "onset_above_band_gap_eV": 0.66, "onset_of_direct_absorption_at_10_per_μm_eV": 2.38, "direct_absorption_at_589_nm_per_μm": 1.2, "efficiency_of_an_ideal_solar_cell_0.5_μm_thick_by_direct_absorption_percent": 14.7}, "ground_state": {"method": "r²SCAN", "program": "dft", "energy_above_hull_meV_per_atom": 91, "magnetic_order": "none"}, "notes_on_the_results": {"notes": ["The shift to HSE06's gap, of 1.14 eV, is probably set by d or f levels. It would then be false for the other transitions, and this spectrum far from the real one.", "Every transition is moved up by 1.14 eV, which makes the least direct gap 1.77 eV, as in HSE06. The band gap in HSE06 is 1.42 eV, and without phonons nothing is absorbed between the two.", "The transition across r²SCAN's least direct gap, at the zone-boundary point k = (0, 0, 1), is forbidden or nearly so: its Kane energy 2|p|²/m is under 0.01 eV. The first transition at that point whose mean Kane energy is 1 eV or more lies 2.55 eV higher.", "Direct absorption that is under 1 per μm, but can still matter in a thick piece, begins at the least direct gap of 1.77 eV.", "Some polarisation reaches 1 per μm at 1.94 eV, and at 2.18 eV all of them do, a spread of 0.24 eV. By axis, it is first reached at 1.94 eV along a, 2.18 eV along b and 2.12 eV along c.", "Up to 9 eV, the mean ε₂, smoothed by 0.1 eV, has peaks of 2.6 at 2.5 eV, 6.5 at 3.7 eV, 3.9 at 6.0 eV and 4.2 at 8.2 eV.", "Light of 589 nm lies above the direct gap, so the index there is the real part of a complex one, which we haven't tested and which can change fast with the wavelength. The mean index doesn't rise from 656 nm to 486, where it is 2.51 and 2.37, so it has no Abbe number.", "Sunlight (AM1.5G) offers 32.2 mA/cm² above the band gap of 1.42 eV, of which a film 500 nm thick on a mirror, with no reflection at its front, absorbs 14.6 by direct transitions. With only the radiative loss of a perfect absorber with that gap, a film's efficiency would be 14.7%. With so indirect a gap a real film also absorbs with a phonon's help, as silicon does, and could be far more efficient. That is as uncertain as the absorption near the edge.", "The shift exceeds the gap that it corrects, so the strength of the absorption near the edge is uncertain. If p, d or f levels of Pb form a band edge, spin–orbit coupling mixes them, which can brighten a weak or forbidden transition, though not one that parity forbids, and can shrink the spread between polarisations.", "If this gap lies between the filled and the empty d levels of Cu, HSE06 may overstate it, since in pyrite it sets such levels over 1 eV farther apart than GW does (Zhang and Jiang, 2021, Front. Chem. 9, 747972). The onsets would then be too high, and the index too low.", "In hindsight, the test on AgO probably shows no error of HSE06's.", "The remaining notes are on the crystal's structure and ground state.", "In r²SCAN, a gap as narrow as this crystal's is often half the real one, or less."], "on_the_method": {"known_error": "In our test on pyrite, in which so large a shift was set by d levels, this method put the edge of absorption over 1 eV too high."}}, "run_times": {"this_property": ["HSE06 single point with band energies (14 atoms, 75 k-points, bands at 9 k-points): 13 s on 16 vCPUs (AMD EPYC).", "r²SCAN single point with independent-particle optics (14 atoms, 180 k-points, 90-point k-mesh for the optics, 108 bands, k·p interpolation between the k-points): 33 s on 4 vCPUs (AMD EPYC).", "r²SCAN single point with independent-particle optics (14 atoms, 180 k-points, 1 k-point for the optics, 19 empty bands): 12 s on 4 vCPUs (AMD EPYC).", "Together these used 6.5 vCPU-minutes."]}}